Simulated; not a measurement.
{"formula": "Ni2SiO4", "space_group": "Fd-3m", "property": "electronic permittivity and Born charges", "method": {"name": "HSE06 perturbation theory, with the ions held, on the structure from r²SCAN+U (U = 2.4 eV on Ni), in its magnetic order and averaged over that order's domains", "program": "dft", "known_error": "In our tests of HSE06 on 15 magnetic insulators, beside four in which it gave no value or didn't finish, the electronic permittivity was typically 6% from the measured one, and no crystal's mean error was much over 10%, except in two compounds of Eu, whose values were 20 and 51% too high."}, "notes": ["The indices and the reflectance, at normal incidence, hold well below the gap and above the vibrations, and the polarisability is by Clausius and Mossotti's relation.", "Tensors have x along a and y in the plane of a and b, and a Born tensor is that of the atom at its site's listed position, with a row for each direction of the field.", "The structure's stability wasn't tested in HSE06.", "The remaining notes are on the crystal's structure and ground state.", "The measured crystal that matches it was made under high pressure, and may be only metastable at normal pressure.", "In our tests on oxides of divalent Mn or Ni, the gap in r²SCAN with a U was mostly too narrow, by up to 1.8 eV.", "r²SCAN+U can choose the wrong magnetic order, or give one to a crystal that really has none."], "values": {"electronic_permittivity": 3.8, "refractive_index": 1.95, "principal_refractive_indices": [1.949, 1.949, 1.949], "birefringence": 0.0, "reflectance_below_the_gap": 0.104, "electronic_polarisability_Å3_per_formula_unit": 7.53, "electronic_permittivity_tensor": [[3.8, 0, 0], [0, 3.8, 0], [0, 0, 3.8]], "born_charges_e": [{"site": "Ni", "mean": 2.13, "tensor": [[2.13, -0.11, -0.11], [-0.11, 2.13, -0.11], [-0.11, -0.11, 2.13]]}, {"site": "Si", "mean": 3.67}, {"site": "O", "mean": -1.98, "tensor": [[-1.98, -0.38, -0.38], [-0.38, -1.98, -0.38], [-0.38, -0.38, -1.98]]}]}, "measured": ["Measured on Ni2SiO4 (orthorhombic, Pnma): refractive index 1.976 (at 589 nm, least principal value).", "Measured on Ni2SiO4 (orthorhombic, Pnma): refractive index 1.987 (at 589 nm, middle principal value)."], "structure": {"origin_choice": 2, "cell": {"a": 8.057}, "sites": [["Ni", "16c", 0, 0, 0], ["Si", "8b", 0.375, 0.375, 0.375], ["O", "32e", 0.2563, 0.2563, 0.2563]], "relaxed_in": "r²SCAN+U (U = 2.4 eV on Ni)", "starting_structure": "a measured one from the Crystallography Open Database"}, "ground_state": {"method": "r²SCAN+U", "program": "dft", "energy_above_hull_meV_per_atom": 0, "magnetic_order": "antiferromagnetic"}, "run_times": {"this_property": ["HSE06 single point (28 atoms, 18 k-points, spin-polarised): 3.4 min on 16 vCPUs (Intel Xeon).", "HSE06 DFPT permittivity and Born charges with their ground state, 2 runs (28 atoms, spin-polarised): 26 min (18 k-points) and 41 min (32 k-points) on 16 vCPUs (AMD EPYC).", "Together these used 19 vCPU-hours."]}}